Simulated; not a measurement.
{"material": "amorphous Nb₀.₇Si₀.₃O₂.₃₅ on GaN", "family": "amorphous insulators on GaN and silicon carbide", "design": {"channel": "GaN", "host": "Nb", "guest": "Si", "share": 0.3, "nitrogen": 0}, "what": "one cell of amorphous Nb₀.₇Si₀.₃O₂.₃₅", "formula": "Nb22O73Si9", "method": "Quenched from the melt with the learned potential PET-MAD, which also gave the vibrations, and relaxed with its cell in r²SCAN (our DFT code). The gap with vibrations is from one snapshot, so its difference from the gap at rest is noisy. A gap is at Γ. It passes over one filled level for every 20 anions, and up to as many empty ones that are spread over fewer than ten atoms. Our DFT code is version 0.2.0, and VASP is version 6.6.1, in our patched build r10. PET-MAD gives forces in two ways, as the gradient of its energy and by a quicker direct prediction, which needn't agree with it. This cell was quenched with the gradient, and the glasses in the method's own check against measurements with the direct forces. The optical permittivity is from r²SCAN in VASP.", "check_against_measurements": {"summary": "Barriers for holes were compared with 18 photoemission values from three groups, mostly of simple oxides on GaN. A change of insulator within one group's values was 0.63 eV off, against 1.03 eV for predicting no change, but among the metal oxides alone it was hardly better than predicting no change. Barriers for electrons failed the same check (1.6 eV off, no better than no change), and oxynitrides, the interface's own dipole and the other properties are unchecked.", "properties": {"barrier for holes": {"bar": "missed, with an error in a change of 0.63 eV, where 0.5 was allowed and predicting no change gives 1.03", "least_change_taken_as_resolved": "0.65 eV"}}, "failed": {"barrier for electrons": "an error in a change of 1.63 eV, against a bar of 0.50 and 1.60 for predicting no change"}}, "known_limit": "Against 12 measured cases on GaN and SiC, ten of this method's conduction edges were within about 0.8 eV, as often high as low. MgO's was about 3 eV too low, and that of an oxide of Al and Ti 1.5 eV too high. So a change in the barrier for electrons between insulators was no better than predicting none.", "caveats": ["By our own rule, a cell is partly crystallised if its cations' strongest Bragg peak is over half a perfect crystal's. Glassy ones have 0.15 to 0.4 of it, and some lie between.", "The hybrid's gaps of these glasses can miss those of real films by about 2 eV either way. Silica's is 9.9 eV against a measured 8.9 (Afanas'ev and Stesmans, 2000), and MgO's barriers on GaN are 2.3 eV for holes and 0.1 for electrons, against a measured 1.2 and 2.8 (Supardan and colleagues, 2019)."], "quench_ps": 14.1, "partly_crystallised": false, "density_g_cm3": 3.219, "optical_permittivity_zz": 3.21, "gap_ev": {"r2scan": 3.761, "hse06": 4.823, "dielectric_dependent_pbe0": 6.162, "dielectric_dependent_pbe0_with_vibrations": 5.685}, "cations": {"Nb": {"anions_around": 5.091, "median_bond_angstrom": 1.927}, "Si": {"anions_around": 4.0, "median_bond_angstrom": 1.625}}, "largest_force_left_ev_angstrom": 0.046, "structure_from_learned_potential": {"lattice_angstrom": [[12.142, 0.0, 0.0], [0.0, 12.142, 0.0], [0.0, 0.0, 12.142]], "sites_fractional": [["O", 0.4849, 0.4566, 0.0725], ["O", 0.0607, 0.3436, 0.4259], ["O", 0.2161, 0.0183, 0.3549], ["O", 0.1509, 0.0516, 0.8209], ["O", 0.3392, 0.843, 0.376], ["O", 0.832, 0.9237, 0.4563], ["O", 0.4363, 0.8767, 0.1806], ["O", 0.537, 0.2495, 0.4106], ["Nb", 0.8337, 0.7134, 0.9619], ["O", 0.4485, 0.3537, 0.7187], ["Nb", 0.5598, 0.2912, 0.0551], ["O", 0.8928, 0.7047, 0.7957], ["O", 0.7842, 0.4107, 0.3687], ["Si", 0.7039, 0.9489, 0.9702], ["O", 0.3817, 0.5376, 0.8336], ["O", 0.0192, 0.0647, 0.1351], ["Nb", 0.2128, 0.4046, 0.379], ["O", 0.3659, 0.4157, 0.3435], ["O", 0.2242, 0.1137, 0.6297], ["O", 0.9185, 0.2705, 0.6022], ["Nb", 0.9654, 0.2364, 0.4652], ["Nb", 0.469, 0.7692, 0.3178], ["Nb", 0.0306, 0.7281, 0.7494], ["O", 0.055, 0.6373, 0.6229], ["O", 0.16, 0.7367, 0.4185], ["O", 0.4566, 0.2802, 0.1798], ["Nb", 0.4385, 0.5651, 0.9815], ["O", 0.1021, 0.2516, 0.7519], ["O", 0.5845, 0.9303, 0.0232], ["O", 0.7629, 0.716, 0.101], ["Nb", 0.9448, 0.2365, 0.7703], ["O", 0.596, 0.1481, 0.0711], ["O", 0.389, 0.0762, 0.4873], ["O", 0.2538, 0.2553, 0.4299], ["O", 0.6415, 0.0831, 0.5512], ["O", 0.692, 0.5732, 0.4931], ["Nb", 0.3449, 0.7811, 0.0837], ["O", 0.8615, 0.2115, 0.3487], ["O", 0.7937, 0.5665, 0.9297], ["Nb", 0.7462, 0.4356, 0.8634], ["O", 0.0961, 0.4838, 0.9555], ["O", 0.5244, 0.067, 0.2805], ["O", 0.143, 0.4281, 0.2445], ["Si", 0.0248, 0.4968, 0.2311], ["Nb", 0.6986, 0.9179, 0.5358], ["Nb", 0.1178, 0.6133, 0.0036], ["Nb", 0.5063, 0.3549, 0.3043], ["O", 0.8781, 0.3824, 0.8096], ["O", 0.0649, 0.1206, 0.4762], ["O", 0.9268, 0.4157, 0.1929], ["Si", 0.0286, 0.9971, 0.8049], ["O", 0.6589, 0.3285, 0.2004], ["Nb", 0.5094, 0.4949, 0.7509], ["Si", 0.7094, 0.5183, 0.3717], ["O", 0.7289, 0.9547, 0.6814], ["O", 0.2799, 0.6256, 0.0326], ["O", 0.5232, 0.1527, 0.7467], ["O", 0.6905, 0.3461, 0.9741], ["O", 0.4014, 0.6707, 0.2373], ["O", 0.9566, 0.0819, 0.7292], ["O", 0.1302, 0.6848, 0.8518], ["O", 0.7686, 0.2043, 0.7409], ["Si", 0.7418, 0.729, 0.2323], ["Nb", 0.4991, 0.0199, 0.1243], ["O", 0.9429, 0.1982, 0.9167], ["O", 0.2114, 0.8174, 0.1828], ["O", 0.7919, 0.9912, 0.0612], ["O", 0.4775, 0.2806, 0.9205], ["O", 0.9399, 0.7379, 0.4581], ["Nb", 0.9189, 0.0851, 0.0387], ["O", 0.6882, 0.0428, 0.8743], ["O", 0.5073, 0.6886, 0.4486], ["O", 0.0311, 0.8928, 0.3439], ["O", 0.5838, 0.4859, 0.3333], ["O", 0.0571, 0.5956, 0.1505], ["O", 0.9782, 0.717, 0.9983], ["O", 0.8435, 0.2137, 0.1223], ["Si", 0.1983, 0.1565, 0.7547], ["O", 0.7529, 0.8382, 0.9124], ["O", 0.6221, 0.7754, 0.264], ["Nb", 0.8141, 0.3105, 0.2342], ["O", 0.8395, 0.8095, 0.2758], ["Si", 0.9131, 0.8445, 0.3798], ["O", 0.3052, 0.8558, 0.972], ["O", 0.3134, 0.2016, 0.8023], ["O", 0.0441, 0.8818, 0.7349], ["O", 0.5329, 0.602, 0.6416], ["O", 0.9991, 0.5499, 0.3522], ["Nb", 0.6706, 0.097, 0.7313], ["Nb", 0.1916, 0.8659, 0.3233], ["Si", 0.5991, 0.6573, 0.5382], ["Nb", 0.527, 0.0853, 0.4319], ["O", 0.7593, 0.6089, 0.2877], ["Nb", 0.227, 0.1158, 0.4752], ["O", 0.97, 0.9798, 0.9212], ["O", 0.5757, 0.5364, 0.889], ["O", 0.5737, 0.9271, 0.4391], ["O", 0.6597, 0.4317, 0.7365], ["O", 0.4788, 0.7039, 0.0238], ["Nb", 0.0605, 0.6372, 0.4663], ["O", 0.3813, 0.0709, 0.0681], ["Si", 0.4387, 0.2439, 0.7973], ["O", 0.6647, 0.7701, 0.5721], ["O", 0.1889, 0.5207, 0.4688]]}, "structure_after_r2scan": {"lattice_angstrom": [[11.728, 0.25, -0.138], [0.25, 12.605, -0.114], [-0.138, -0.114, 12.098]], "sites_fractional": [["O", 0.4779, 0.4585, 0.0679], ["O", 0.0792, 0.3895, 0.4715], ["O", 0.1842, 0.0248, 0.3541], ["O", 0.1581, 0.0444, 0.8105], ["O", 0.3361, 0.8632, 0.37], ["O", 0.8129, 0.8952, 0.4522], ["O", 0.4394, 0.8792, 0.1736], ["O", 0.5525, 0.2281, 0.4139], ["Nb", 0.8254, 0.7038, 0.9586], ["O", 0.4341, 0.3529, 0.7151], ["Nb", 0.549, 0.2967, 0.0583], ["O", 0.8979, 0.7125, 0.7971], ["O", 0.844, 0.4451, 0.4405], ["Si", 0.7033, 0.9476, 0.9668], ["O", 0.3713, 0.539, 0.8297], ["O", 0.0383, 0.0409, 0.1221], ["Nb", 0.2317, 0.4087, 0.3965], ["O", 0.393, 0.4119, 0.371], ["O", 0.2032, 0.1087, 0.6164], ["O", 0.9133, 0.2959, 0.6153], ["Nb", 0.9447, 0.3201, 0.4751], ["Nb", 0.468, 0.777, 0.3194], ["Nb", 0.0355, 0.7378, 0.7428], ["O", 0.081, 0.6448, 0.6242], ["O", 0.1696, 0.7471, 0.4141], ["O", 0.4579, 0.2958, 0.1905], ["Nb", 0.4343, 0.5676, 0.9794], ["O", 0.0981, 0.2437, 0.7555], ["O", 0.5767, 0.944, 0.0121], ["O", 0.7575, 0.6856, 0.0997], ["Nb", 0.939, 0.2277, 0.7732], ["O", 0.578, 0.155, 0.0716], ["O", 0.3725, 0.0813, 0.4742], ["O", 0.2561, 0.2613, 0.4328], ["O", 0.6246, 0.0617, 0.5592], ["O", 0.6997, 0.6002, 0.506], ["Nb", 0.3449, 0.7859, 0.081], ["O", 0.8552, 0.2503, 0.3479], ["O", 0.7931, 0.565, 0.9091], ["Nb", 0.7349, 0.4325, 0.8692], ["O", 0.0965, 0.5055, 0.9084], ["O", 0.5082, 0.0662, 0.273], ["O", 0.1583, 0.4147, 0.2582], ["Si", 0.0424, 0.4904, 0.2305], ["Nb", 0.6857, 0.9048, 0.5418], ["Nb", 0.1155, 0.6153, 0.9892], ["Nb", 0.5294, 0.3426, 0.3236], ["O", 0.8694, 0.3653, 0.8296], ["O", 0.0443, 0.1861, 0.4551], ["O", 0.936, 0.4132, 0.204], ["Si", 0.0333, 0.9931, 0.7882], ["O", 0.6651, 0.3296, 0.2027], ["Nb", 0.4974, 0.489, 0.7447], ["Si", 0.7357, 0.5207, 0.405], ["O", 0.7414, 0.9498, 0.6792], ["O", 0.2793, 0.6325, 0.0275], ["O", 0.5277, 0.1586, 0.7487], ["O", 0.686, 0.3528, 0.9874], ["O", 0.3938, 0.6857, 0.237], ["O", 0.9574, 0.081, 0.7184], ["O", 0.1319, 0.7147, 0.859], ["O", 0.7676, 0.1958, 0.7316], ["Si", 0.7433, 0.7003, 0.2326], ["Nb", 0.4853, 0.025, 0.1173], ["O", 0.947, 0.1802, 0.9163], ["O", 0.2046, 0.8266, 0.1768], ["O", 0.798, 0.9834, 0.0589], ["O", 0.467, 0.2864, 0.9186], ["O", 0.9475, 0.7284, 0.4663], ["Nb", 0.9304, 0.0646, 0.0279], ["O", 0.6987, 0.0367, 0.8701], ["O", 0.4959, 0.6914, 0.4483], ["O", 0.0164, 0.8852, 0.3452], ["O", 0.6268, 0.4471, 0.3819], ["O", 0.0719, 0.5614, 0.1293], ["O", 0.9714, 0.7109, 0.0079], ["O", 0.859, 0.1972, 0.1163], ["Si", 0.1952, 0.148, 0.7454], ["O", 0.7421, 0.83, 0.9199], ["O", 0.6235, 0.7567, 0.2666], ["Nb", 0.8269, 0.3033, 0.2108], ["O", 0.8453, 0.7752, 0.2734], ["Si", 0.9078, 0.8221, 0.3821], ["O", 0.3112, 0.8569, 0.9659], ["O", 0.3131, 0.1939, 0.7897], ["O", 0.0457, 0.8839, 0.7131], ["O", 0.5216, 0.5937, 0.6382], ["O", 0.0252, 0.5653, 0.3396], ["Nb", 0.6732, 0.0898, 0.7268], ["Nb", 0.1817, 0.8755, 0.3183], ["Si", 0.5851, 0.6636, 0.5469], ["Nb", 0.5129, 0.0742, 0.4267], ["O", 0.7589, 0.5856, 0.2935], ["Nb", 0.1919, 0.1323, 0.464], ["O", 0.9756, 0.9692, 0.9042], ["O", 0.5718, 0.5308, 0.8834], ["O", 0.5615, 0.9202, 0.4309], ["O", 0.6502, 0.4165, 0.737], ["O", 0.4823, 0.6981, 0.0247], ["Nb", 0.0882, 0.6413, 0.4654], ["O", 0.3579, 0.0729, 0.0656], ["Si", 0.4346, 0.2471, 0.7932], ["O", 0.6315, 0.7763, 0.5957], ["O", 0.2237, 0.5378, 0.4704]]}, "run_times": ["r²SCAN and HSE06 on the channel's crystal in our DFT code (4 atoms): 11 s on 16 vCPUs (Intel Xeon).", "melt and quench of the insulator on the channel with PET-MAD, 10 runs (291 atoms): 692 to 1,938 s each on 16 vCPUs (AMD EPYC, Intel Xeon).", "r²SCAN relaxation of the stack in our DFT code, 10 runs (381 atoms): 486 to 2,155 s each on 16 vCPUs (AMD EPYC, Intel Xeon).", "melt, quench and vibrations of the glass with PET-MAD, on its energy's gradient, 6 runs (104 atoms): 2,928 to 3,468 s each on 4 vCPUs (AMD EPYC, Intel Xeon).", "r²SCAN relaxation of the glass in our DFT code, 6 runs (104 atoms): 152 to 930 s each on 16 vCPUs (AMD EPYC, Intel Xeon).", "levels of the glass in our DFT code, once with HSE06 and twice with dielectric-dependent PBE0, 6 runs (104 atoms): 268 to 694 s each on 16 vCPUs (AMD EPYC, Intel Xeon)."]}